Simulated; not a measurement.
{"formula": "Ru2RhPt", "space_group": "P4mm", "property": "relaxed structure and formation energy", "method": {"name": "r²SCAN", "program": "dft", "known_error": "On alloys and other crystals with few anions or none in our tests, it missed measured formation enthalpies by 0.05 eV per atom and volumes by 1.5% on average. Its competing phases and elements may have used any of our builds. Put on one zero, their energies agreed within 0.13 meV per atom in nine of ten, but about one magnetic run in fifty ended in another state."}, "notes": ["A learned potential took the relaxation's first steps, and DFT finished it. No distortion of lower symmetry was looked for, except any that an order of spins or orbitals brings, so the crystal may be unstable against one.", "The values with spin–orbit coupling rest on a further run, with no atom moved. All the others leave it out.", "The hull is built from a list of measured and predicted phases of these elements, in the same method. Most of those were relaxed by a learned potential and then loosely by DFT, which in a few left the potential's cell as it was.", "In our tests the cohesive energies of 22 transition metals missed by 0.4 eV per atom on average, and a compound carries its elements' errors in proportion.", "The states at the Fermi level are averaged over about 0.1 eV.", "A label such as Ru1 counts that element's sites, in the structure's order.", "The formation energy is relative to hcp Ru, fcc Rh and fcc Pt.", "Our list of phases has no other structure of this formula, so none was compared."], "values": {"formation_energy_eV_per_atom": -0.004, "energy_above_hull_meV_per_atom": 26, "cohesive_energy_eV_per_atom": 5.93, "band_gap_eV": 0.0, "states_at_fermi_level_per_eV_per_atom": 1.07, "unenhanced_sommerfeld_coefficient_mJ_per_K2_per_mol_of_atoms": 2.51, "density_g_per_cm3": 14.84, "volume_Å3_per_atom": 13.99, "magnetic_order": "none", "formation_energy_with_spin_orbit_eV_per_atom": -0.003, "band_gap_with_spin_orbit_eV": 0.0, "states_at_fermi_level_with_spin_orbit_per_eV_per_atom": 1.04, "dimensions_of_bonding": 3, "is_polar": true, "nearest_neighbours_Å": {"Ru–Ru": 2.63, "Ru–Rh": 2.68, "Pt–Pt": 2.7}, "neighbours": {"Ru1": "8 Ru (4 at 2.63 and 4 at 2.70 Å) and 4 Pt at 2.75 Å [cuboctahedron]", "Ru2": "8 Ru (4 at 2.63 and 4 at 2.70 Å) and 4 Rh at 2.68 Å [cuboctahedron]", "Rh": "4 Ru at 2.68 Å, 4 Rh at 2.70 Å and 4 Pt at 2.78 Å [cuboctahedron]", "Pt": "4 Pt at 2.70 Å, 4 Ru at 2.75 Å and 4 Rh at 2.78 Å [cuboctahedron]"}, "lowest_mixture_of_other_formulas": [{"formula": "Ru3Rh5Pt4", "space_group": "Pmm2", "share_of_atoms": 0.6, "formation_energy_eV_per_atom": -0.043, "structure_is_from": "our own calculations"}, {"formula": "Ru", "share_of_atoms": 0.3}, {"formula": "RuPt", "space_group": "P4/nmm", "share_of_atoms": 0.1, "formation_energy_eV_per_atom": -0.037, "structure_is_from": "Alexandria"}], "energy_above_that_mixture_meV_per_atom": 26}, "structure": {"cell": {"a": 2.696, "c": 7.702}, "sites": [["Ru", "1a", 0, 0, 0], ["Ru", "1b", 0.5, 0.5, 0.235], ["Rh", "1a", 0, 0, 0.479], ["Pt", "1b", 0.5, 0.5, 0.7422]], "relaxed_in": "r²SCAN", "before_relaxation": {"source": "a calculated one from the Alexandria database", "space_group": "P4mm", "cell": {"a": 2.719, "c": 7.786}, "sites": [["Ru", "1a", 0, 0, 0], ["Ru", "1b", 0.5, 0.5, 0.2367], ["Rh", "1a", 0, 0, 0.4802], ["Pt", "1b", 0.5, 0.5, 0.7436]]}}, "notes_on_the_results": {"notes": ["No lower state came from starting with parallel or opposed spins."]}, "run_times": {"relaxation_and_ground_state": ["The learned potential PET-MAD, first guess at the structure, which DFT may not use (4 atoms): 9 s on 4 vCPUs (Intel Xeon).", "r²SCAN single point, 18 runs: from 5 s (4 atoms, 588 k-points, light settings) to 27 s (8 atoms, 400 k-points, spin-polarised, light settings) on 4 vCPUs (AMD EPYC), summing to 3.3 min.", "r²SCAN relaxation (4 atoms, 726 k-points, 5 steps): 12 s on 4 vCPUs (AMD EPYC).", "r²SCAN relaxation (4 atoms, 3,888 k-points, 6 steps): 15 s on 16 vCPUs (AMD EPYC).", "r²SCAN single point with band energies (4 atoms, 768 k-points, bands at 333 k-points): 17 s on 4 vCPUs (AMD EPYC).", "r²SCAN single point with density of states (4 atoms, 3,200 k-points): 22 s on 4 vCPUs (AMD EPYC).", "r²SCAN+SOC single point with density of states (4 atoms, 3,200 k-points): 26 s on 16 vCPUs (AMD EPYC).", "Together these used 28 vCPU-minutes."]}}